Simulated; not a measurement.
{"subject": "Segregation of Ti in place of Co to the coincidence interface of Si-terminated CoSi2(111) with N-terminated WC-type TaN(0001)", "series": ["Guests in place of Co at the coincidence interface of Si-terminated CoSi2(111) with N-terminated WC-type TaN(0001), in which the guest changes", "Ti in place of Co at the interfaces of CoSi2 (fluorite), in which the other material or the faces that meet changes"], "method": "Plane-wave PAW r²SCAN, at a cutoff of 510 eV, with no spin–orbit coupling, zero-point energy or entropy. The periodic cell has 189 sites and one guest for every 0.86 nm² of the interface, 9.9 Å from its images. Its size is fixed, and its second interface, whose atoms are held, is 15.2 Å away across the CoSi2. The learned potential PET-MAD proposed forms at the interface from 51 starts. r²SCAN relaxed 6 of those forms, mostly the likeliest to be lowest. The perfect crystal, in a cell of 96 sites, was searched likewise. Throughout, the perfect crystal included, the guest replaces one Co atom. It may prefer another sort of site, which isn't compared here. A guest beside a vacancy wasn't tried, and a large one may lie lower there. Nor was it tried on the sites of the TaN or inside that, where it may lie lower. Relaxations ran to 0.015 eV/Å, looser than the program's default, on 4 k-points with a Gaussian smearing of 0.25 eV. Each energy is a single point on 28 k-points, at a smearing of 0.15 eV, with a search for lower electronic states, extrapolated to no smearing. In those the program solves a few k-points and interpolates to the rest, which isn't its default, and the search's trials take a coarser mesh. The other cells' meshes are about as dense. The other methods are such single points on r²SCAN's lowest structures, scaled to their own volume of CoSi2: PBEsol (480 eV, lengths × 0.9993) and RPBE (480 eV, lengths × 1.0144). Neighbours are an element's atoms up to 1.25 times as far as its nearest. A segregation energy is a form's energy less that of the guest's lowest form in the perfect crystal, so a negative one means that the interface binds it. The perfect crystal's lowest form was also relaxed in r²SCAN in a cell of 324 sites. That changes its lowest energy by -0.12 eV in r²SCAN, and the segregation energies count from there. PBEsol and RPBE take r²SCAN's change. Whether the guest would dissolve or precipitate isn't tested.", "known_errors": "In our tests on 6 cases at interfaces, twice the area moved the lowest segregation energy by 0.04 eV on average (8% of the mean size, and at most 0.11 eV), and the change in the work of separation by 0.07 eV on average (8% of the mean size, and at most 0.18 eV). Harder searches on other potentials found a form over 0.05 eV lower, in the bulk or at the interface, in none of 20 random cases, and on the faces in 4 of 20. None of those tests had a compound wire or SiO2. ", "lab_check": "Too few measurements could be compared to pass or fail our segregation energies at interfaces. Against the only one, a loosely measured enthalpy at Al's interface with Al₂O₃, r²SCAN bound the guest too weakly, by 57% of the measured size.", "clean_interface": {"method": "r²SCAN", "surface_cells_of_wire_and_partner": [7, 12], "angle_between_their_shortest_lattice_vectors_deg": 10.9, "wire_strain_percent": 0, "partner_principal_strains_percent": [-2.2, -2.2], "wire_thickness_A": 15.2, "partner_thickness_A": 9.9, "wire_atoms_in_a_full_layer": 21, "wire_atoms_added_at_the_interface": 0, "wires_outer_layers": [{"atoms": 21, "spacing_from_the_partners_first_layer_A": 2.14}], "pairs_across_the_interface": {"Co-N": {"shortest_A": 2.03, "within_2.36_A": {"pairs_per_nm2": 7.0, "mean_A": 2.12}}, "Co-Ta": {"shortest_A": 3.08, "within_3.55_A": {"pairs_per_nm2": 3.5, "mean_A": 3.29}}, "Si-N": {"shortest_A": 1.7, "within_2.18_A": {"pairs_per_nm2": 14.0, "mean_A": 1.8}}, "Si-Ta": {"shortest_A": 2.53, "within_3.37_A": {"pairs_per_nm2": 12.8, "mean_A": 3.0}}}, "a_layer_of_the_wire": "It has 3 planes, over which its values are means. The outermost plane is 1.38 Å from the partner's first layer.", "work_of_parting_one_layer_within_the_wire_J_m2": 3.07, "found_by": "learned potentials' searches over translations and the number of the wire's formula units, with the lowest forms relaxed in r²SCAN. The orientation and termination were chosen, and the interface was kept sharp."}, "in_the_perfect_crystal": [{"form": "off its site, with one Co site left empty 2.7 Å away", "r²SCAN": {"site_without_the_guest": {"neighbours": "8 Si at a mean 2.30 Å", "Voronoi_volume_A3": 10.6}, "guest_off_that_site_A": 2.69, "guest_to_neighbours_A": {"Si": [2.46, 2.46, 2.46, 2.46, 2.47, 2.47, 2.47, 2.47], "Co": [2.58, 2.6, 2.61, 2.61, 2.61]}, "guest_Voronoi_volume_A3": 11.0, "largest_move_of_the_host_A": 0.18, "guest_Bader_charge_e": 1.24}}], "at_the_interface": [{"form": "in place of Co, 0.5 Å from the plane", "such_places_per_nm2": 1.17, "r²SCAN": {"site_without_the_guest": {"neighbours": "2 N at a mean 2.17 Å and 6 Si at a mean 2.40 Å", "Voronoi_volume_A3": 10.7}, "guest_off_that_site_A": 0.84, "guest_to_neighbours_A": {"N": [1.89, 2.04, 2.17]}, "guest_Voronoi_volume_A3": 12.5, "largest_move_of_the_host_A": 1.26, "guest_Bader_charge_e": 1.69, "segregation_energy_eV": -2.91}}, {"form": "in place of Co, 0.6 Å from the plane", "such_places_per_nm2": 1.17, "r²SCAN": {"site_without_the_guest": {"neighbours": "7 Si at a mean 2.28 Å and 4 Co at a mean 3.48 Å", "Voronoi_volume_A3": 11.5}, "guest_off_that_site_A": 1.44, "guest_to_neighbours_A": {"N": [1.92, 2.12, 2.28], "Si": [2.47, 2.59, 2.6, 2.66, 2.81, 2.84]}, "guest_Voronoi_volume_A3": 11.7, "largest_move_of_the_host_A": 1.25, "guest_Bader_charge_e": 1.55, "segregation_energy_eV": -2.68}}, {"form": "in place of Co, 0.3 Å from the plane", "such_places_per_nm2": 1.17, "r²SCAN": {"site_without_the_guest": {"neighbours": "2 N at a mean 2.29 Å and 7 Si at a mean 2.40 Å", "Voronoi_volume_A3": 10.8}, "guest_off_that_site_A": 1.06, "guest_to_neighbours_A": {"N": [1.93, 1.98, 2.04], "Si": [2.51, 2.59, 2.69, 2.82, 2.83, 3.06]}, "guest_Voronoi_volume_A3": 11.4, "largest_move_of_the_host_A": 0.75, "guest_Bader_charge_e": 1.61, "segregation_energy_eV": -2.65}}, {"form": "in place of Co, 0.8 Å from the plane", "such_places_per_nm2": 1.17, "r²SCAN": {"site_without_the_guest": {"neighbours": "1 N at a mean 2.19 Å and 7 Si at a mean 2.32 Å", "Voronoi_volume_A3": 10.8}, "guest_off_that_site_A": 0.96, "guest_to_neighbours_A": {"N": [1.98, 2.17], "Si": [2.53, 2.62, 2.74, 2.76, 2.83, 2.96, 3.0]}, "guest_Voronoi_volume_A3": 13.3, "largest_move_of_the_host_A": 1.27, "guest_Bader_charge_e": 1.59, "segregation_energy_eV": -1.78}}, {"form": "in place of Co, 0.9 Å from the plane (the roomiest site)", "such_places_per_nm2": 1.17, "r²SCAN": {"site_without_the_guest": {"neighbours": "7 Si at a mean 2.28 Å", "Voronoi_volume_A3": 11.6}, "guest_off_that_site_A": 1.31, "guest_to_neighbours_A": {"N": [2.03, 2.3, 2.53], "Si": [2.46, 2.48, 2.53, 2.71, 2.73, 2.8, 2.93]}, "guest_Voronoi_volume_A3": 12.7, "largest_move_of_the_host_A": 1.2, "guest_Bader_charge_e": 1.49, "segregation_energy_eV": -1.41}}, {"form": "off its site, 2.9 Å from the plane, with one Co site (the tightest) left empty 2.5 Å away", "such_places_per_nm2": 1.17, "r²SCAN": {"site_without_the_guest": {"neighbours": "1 N at a mean 2.03 Å and 7 Si at a mean 2.30 Å", "Voronoi_volume_A3": 10.2}, "guest_off_that_site_A": 2.54, "guest_to_neighbours_A": {"Si": [2.39, 2.42, 2.45, 2.46, 2.48, 2.49, 2.55, 2.63], "Co": [2.51, 2.62, 2.64, 2.72, 2.78]}, "guest_Voronoi_volume_A3": 11.4, "largest_move_of_the_host_A": 0.74, "guest_Bader_charge_e": 1.22, "segregation_energy_eV": -0.81}}], "lowest_form": {"segregation_energy_eV": {"r²SCAN": -2.91, "PBEsol": -2.65, "RPBE": -2.58}, "agreement": "The methods agree on the sign. In r²SCAN, PBEsol and RPBE the interface binds the guest. They span 0.33 eV, or 11% of the largest."}, "cohesion": {"method": "The cell is parted between its two materials by 13 Å of vacuum, with a dipole correction, and relaxed. The change in the work of separation is the guest's energy on the faces less that in its lowest form at the interface (Rice and Wang's measure), so a positive one strengthens it and a negative one embrittles it. This is ideal brittle parting, with no plasticity, and it matters only as far as the guest gathers there. r²SCAN relaxed 5 of the potential's forms on the faces. The two materials stay joined at the cell's second interface.", "lab_check": "This sort missed its lab check, of the sign of a guest's effect on adhesion. With the guest in the lowest form that counted on either face, r²SCAN (in some cases r²SCAN+rVV10) had the right sign in 12 of 13 cases where it lowers a measured adhesion, and in 6 of 11 where it raises one (3 of 11 before we found values on oxides' faces unsound, and stopped counting them). With the guest kept on the wire's face those were 9 of 13 and 9 of 11. Most of the measurements are loose, and a bare face can be far more reactive than a real one.", "doubts": ["Some of these results are doubtful; see the notes after them."], "with_the_guest_on_the_face_of_the_wire": {"form": "in place of Co, in the outermost plane of the face of CoSi2", "r²SCAN": {"site_without_the_guest": {"neighbours": "7 Si at a mean 2.29 Å"}, "guest_off_that_site_A": 0.8, "guest_to_neighbours_A": {"Si": [2.52, 2.55, 2.57, 2.58, 2.58, 2.85, 2.85], "Co": [3.29, 3.31, 3.73, 3.89]}, "largest_move_of_the_host_A": 0.98, "guest_Bader_charge_e": 1.25, "change_in_work_function_eV": -0.47, "segregation_energy_eV": -0.39}, "change_in_work_of_separation_eV_per_guest": {"r²SCAN": 2.52, "PBEsol": 2.49, "RPBE": 2.34}, "at_this_coverage": {"r²SCAN": {"J_m2": 0.47, "percent_of_the_clean_work": 15.0}}, "agreement": "The methods agree on the sign. In r²SCAN, PBEsol and RPBE it raises the work of this parting, which isn't the easiest. They span 0.18 eV, or 7% of the largest."}, "with_the_guest_on_the_face_of_the_other_material": {"form": "1.1 Å beyond the outermost plane of the face of TaN, with one Co site left empty on the other face", "r²SCAN": {"site_without_the_guest": {"neighbours": "7 Si at a mean 2.29 Å"}, "guest_to_neighbours_A": {"N": [1.85, 1.85, 1.85]}, "largest_move_of_the_host_A": 0.18, "guest_Bader_charge_e": 1.86, "change_in_work_function_eV": -2.08, "segregation_energy_eV": -4.03}, "change_in_work_of_separation_eV_per_guest": {"r²SCAN": -1.12, "PBEsol": -1.12, "RPBE": -0.75}, "at_this_coverage": {"r²SCAN": {"J_m2": -0.21, "percent_of_the_clean_work": -6.7}}, "agreement": "The methods agree on the sign. In r²SCAN, PBEsol and RPBE it lowers the work of separation of the interface. They span 0.37 eV, or 33% of the largest."}, "notes_on_the_results": {"doubts": ["The clean CoSi2 parts more easily within itself, so this isn't where the joint would break, and its own atoms may also gain by staying on the other face.", "So its faces are metastable, and the value of a guest that disturbs them is unsure by up to about 1.6 eV."]}}, "structure": {"about": "The lowest form at the interface, relaxed in r²SCAN, in Å, from the guest outwards. The interface is normal to z.", "cell": [[9.396, 3.255, 0.0], [-7.517, 6.51, 0.0], [-0.775, 0.227, 25.058]], "atoms": "Ti 0.00 0.00 0.00; N 1.29 0.53 1.27; N -0.66 -1.54 1.16; N -1.42 1.12 1.20; Si -1.96 0.35 -1.72; Si 1.90 0.71 -1.74; Si 1.98 -1.96 -0.49; Si -1.12 2.60 0.34; Ta 0.98 -1.09 2.52; Si -2.11 -2.02 0.20; Si -0.13 -2.53 -1.66; Ta 0.08 1.64 2.58; Ta -1.84 -0.46 2.55; Si 0.04 -0.35 -3.17; N 2.23 -2.17 1.19; N 0.34 3.19 1.10; Co 1.78 2.84 -0.66; Co -1.95 2.55 -1.60; N -3.32 -1.06 1.10; Co 3.69 -0.57 -1.10; Co -3.76 -0.70 -0.88; Ta 2.84 1.08 2.51; Si 3.80 1.50 -0.10; Ta -0.87 -3.22 2.50; N 4.09 0.10 1.03; N 3.14 2.63 1.09; Si 0.01 3.80 -1.88; N 1.31 0.56 4.00; Si -3.93 1.67 -0.56; N -0.59 -1.58 3.99; Ta -2.76 2.22 2.50; Co -1.84 0.75 -3.94; N -1.51 1.14 4.00; N -2.39 -3.64 1.08; Co -2.03 -3.89 -0.95; Co 1.90 0.73 -4.01; N 0.36 -4.32 1.21; Co 1.81 -3.89 -1.69; Co 0.05 -2.52 -3.93; Si 1.91 2.85 -3.23; N -4.25 1.70 1.15; Ta 3.83 -1.58 2.42; Ta 1.93 3.79 2.44; Ta 1.94 -3.78 2.45; Si -3.74 -0.46 -3.25; N 2.26 -2.14 3.93; Si 3.73 -2.69 -2.09; Si 3.79 -0.40 -3.38; Si -1.81 3.01 -3.72; N 0.38 3.30 3.96; Si 0.08 1.77 -4.88; Ta -4.64 0.04 2.42; Si -1.85 -3.68 -3.28; N -3.41 -1.03 3.94; Si -1.82 -1.44 -4.82; Si 1.89 -1.37 -4.91; Si 2.03 -3.54 -3.78; Ta 0.99 -1.06 5.39; Ta 0.06 1.67 5.43; N 4.12 0.03 3.93; Ta -1.83 -0.49 5.41; Co 0.14 3.97 -4.15; Si 5.42 -1.84 -0.59; N 3.19 2.75 3.94; N 0.37 -4.32 3.94; Si 5.59 0.52 -1.85; Si -5.67 0.36 -1.66; N 5.23 -2.63 1.05; N -4.32 1.66 3.93; Ta 5.67 0.58 2.44; Ta 2.88 1.13 5.40; Co 3.85 -2.47 -4.37; Ta -0.89 -3.22 5.39; Si -3.68 1.74 -4.93; Si 3.81 1.81 -4.82; Ta -2.77 2.22 5.40; Si -1.78 0.69 -6.34; Si 1.97 0.70 -6.37; Ta 3.81 -1.59 5.36; Si 0.10 -2.55 -6.34; Ta 1.93 -3.76 5.39; Co -5.59 0.73 -3.92; Ta 1.94 3.83 5.39; N 5.08 -2.66 3.93; N 1.32 0.59 6.83; N -0.59 -1.59 6.83; Co 5.70 0.70 -4.10; N -1.52 1.15 6.85; Ta -4.65 0.05 5.38; Co 0.09 1.76 -7.14; Ta 6.68 -2.08 2.47; Co -1.75 -1.47 -7.12; N 2.24 -2.14 6.81; Si 0.13 3.96 -6.45; N 0.37 3.29 6.82; Co 1.97 -1.49 -7.18; Si -7.42 1.83 -0.45; N -3.39 -1.01 6.81; Si 5.79 -1.40 -4.97; Ta 5.69 0.59 5.36; Si 0.11 -0.39 -7.92; N 4.12 0.04 6.79; N 6.95 -0.49 3.94; N 3.19 2.75 6.84; Si 3.90 -2.57 -6.59; Co -3.65 1.74 -7.19; Co 3.85 1.78 -7.10; N -4.34 1.69 6.84; Ta 0.98 -1.04 8.25; Si -5.54 0.69 -6.34; Ta 0.06 1.65 8.32; Ta -1.79 -0.46 8.33; Si 1.98 2.86 -7.87; Si 5.75 0.70 -6.41; Si -1.75 2.85 -7.98; Si -3.64 -0.43 -7.90; Ta 6.63 -2.13 5.36; Si 3.87 -0.39 -7.91; N 5.05 -2.66 6.80; Ta 2.89 1.09 8.33; Si -1.74 -3.62 -7.97; Ta -0.93 -3.21 8.31; Si 2.01 -3.66 -8.01; Ta -2.77 2.27 8.34; Si -7.44 1.81 -4.90; Ta 3.77 -1.56 8.27; Ta -0.89 4.36 8.22; Ta 1.91 3.80 8.33; Ta -3.69 -2.63 8.21; Co 5.79 -1.46 -7.24; Ta -4.65 0.06 8.31; Si 0.11 1.75 -9.43; Si -1.70 -1.50 -9.44; N 6.94 -0.50 6.77; N -0.52 -1.59 9.65; Si 2.03 -1.53 -9.46; N 1.32 0.51 9.70; N -1.53 1.20 9.72; N 2.23 -2.09 9.68; N -7.17 2.21 6.84; N -3.35 -1.04 9.54; Co 0.18 -0.43 -10.22; N 0.24 3.29 9.68; Si -3.57 1.77 -9.47; Si 3.90 1.70 -9.38; Ta -5.63 2.76 8.33; Co -7.37 1.82 -7.17; N 3.19 2.73 9.57; N 4.26 0.05 9.64; N -4.35 1.70 9.58; Co 1.99 2.82 -10.14; Co -3.58 -0.45 -10.19; Co -1.71 2.86 -10.30; Si 1.14 -1.12 10.76; Co 3.89 -0.44 -10.21; Co -1.72 -3.64 -10.32; Si -0.49 2.08 10.91; Si -1.69 0.68 -10.97; N 5.04 -2.54 9.59; Si 2.05 0.69 -10.98; Co 2.06 -3.69 -10.38; Si 5.81 -1.49 -9.51; Si 0.15 -2.54 -11.09; Si -2.72 -1.22 11.12; N 6.85 -0.53 9.49; Si 0.18 3.95 -11.05; Co 1.36 0.93 11.68; Co -0.68 -2.13 11.59; Si 5.47 -1.05 10.47; Si 3.18 2.36 11.24; Si -5.51 0.58 -10.62; Si -0.33 -4.45 11.19; Si 3.97 -2.58 -11.09; Co -2.35 0.90 11.82; Si -7.40 1.80 -9.45; Co 3.17 -2.24 11.54; N -7.23 2.16 9.58; Si -4.34 1.96 11.27; Si 0.27 -0.31 -12.45; Co -0.38 4.19 11.73; Si 5.77 0.65 -11.03; Co 4.79 0.78 11.72; Si 1.30 -3.14 12.44; Si 2.12 2.84 -12.41; Si -3.51 -0.42 -12.43; Si 3.85 -0.47 -12.41; Si -2.41 3.15 12.46; Si -2.49 -3.40 12.46; Co -6.14 1.12 12.34"}, "run_times": ["relaxations with the learned potential PET-MAD, which propose the guest's sites, 3 runs (96 to 189 atoms): 139 to 594 s each on 16 vCPUs (AMD EPYC, Intel Xeon).", "r²SCAN relaxation, 16 runs (96 to 189 atoms): 70 to 2,038 s each on 8 vCPUs (AMD EPYC, Intel Xeon).", "r²SCAN single point, with a search for lower electronic states, in the DFT code, 4 runs (96 atoms): 340 to 1,983 s each on 8 vCPUs (AMD EPYC, Intel Xeon).", "PBEsol stresses of the perfect crystal, for its lattice, in the DFT code (3 atoms): 6 s on 16 vCPUs (AMD EPYC).", "PBEsol single point, with a search for lower electronic states, in the DFT code, 2 runs (96 atoms): 275 to 296 s each on 8 vCPUs (AMD EPYC, Intel Xeon).", "RPBE stresses of the perfect crystal, for its lattice, in the DFT code (3 atoms): 6 s on 16 vCPUs (AMD EPYC).", "RPBE single point, with a search for lower electronic states, in the DFT code, 2 runs (96 atoms): 212 to 225 s each on 8 vCPUs (AMD EPYC).", "r²SCAN single point, with a search for lower electronic states, in the DFT code, 2 runs (189 atoms): 1,835 to 3,521 s each on 16 vCPUs (AMD EPYC, Intel Xeon).", "r²SCAN single point, with a search for lower electronic states, in the DFT code, 9 runs (189 to 324 atoms): 69 to 276 s each on one H100.", "PBEsol single point, with a search for lower electronic states, in the DFT code, 3 runs (189 atoms): 38 to 71 s each on one H100.", "PBEsol single point, with a search for lower electronic states, in the DFT code, 2 runs (189 atoms): 30 to 63 s each on one H200.", "RPBE single point, with a search for lower electronic states, in the DFT code, 3 runs (189 atoms): 42 to 94 s each on one H100.", "RPBE single point, with a search for lower electronic states, in the DFT code, 2 runs (189 atoms): 41 to 115 s each on one H200.", "r²SCAN relaxation (189 atoms): 17 s on one H200.", "r²SCAN relaxation, 11 runs (189 to 324 atoms): 19 to 33 s each on one H100.", "r²SCAN single point, with a search for lower electronic states, in the DFT code (189 atoms): 285 s on one H200."]}